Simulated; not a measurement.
{"formula": "Y2PdPt3Al4", "space_group": "P-4m2", "property": "plasma frequency and Fermi velocity", "method": {"name": "r²SCAN", "program": "The DFT code and BoltzTraP2 26.3.1", "known_error": "In our tests on 28 metals, its plasma frequencies missed the measured ones by 13% in the median and were mostly too high, most of all in the magnets Fe and FeSn, at 1.7 and 2.6 times the measured."}, "notes": ["BoltzTraP2 interpolated the bands from 720 irreducible k-points. The sums over the Fermi surface are at 300 K, without spin–orbit coupling. The plasma frequency is Drude's, unscreened. All electrons are taken to have one mean free path λ, which isn't calculated. Correlations that make electrons heavier are left out."], "structure": {"cell": {"a": 4.2, "c": 10.367}, "sites": [["Y", "2g", 0, 0.5, 0.2525], ["Pd", "1a", 0, 0, 0], ["Pt", "1b", 0.5, 0.5, 0], ["Pt", "2g", 0, 0.5, 0.6362], ["Al", "1c", 0.5, 0.5, 0.5], ["Al", "1d", 0, 0, 0.5], ["Al", "2g", 0, 0.5, 0.8715]], "relaxed_in": "r²SCAN", "starting_structure": "a calculated one from the Alexandria database"}, "values": {"plasma_frequency_eV": 4.3, "rms_fermi_velocity_1e5_m_per_s": 4.25, "resistivity_times_mean_free_path_1e-16_ohm_m2": 12.7, "lowest_plasma_frequency_eV": 2.88, "highest_plasma_frequency_eV": 4.86, "resistivity_times_mean_free_path_along_best_axis_1e-16_ohm_m2": 9.95, "resistivity_times_mean_free_path_along_worst_axis_1e-16_ohm_m2": 28.3}, "ground_state": {"method": "r²SCAN", "program": "dft", "energy_above_hull_meV_per_atom": 14, "magnetic_order": "none"}, "notes_on_the_results": {"notes": ["The plasma frequency is 4.86 eV in the ab plane and 2.88 along c, with a root mean square of 4.30. On their own k-mesh, these sums have 0.72 states per eV and atom at the Fermi level.", "The resistivity times λ is 9.95 × 10⁻¹⁶ Ω m² in the ab plane and 28.3 along c, with a harmonic mean of 12.7."]}, "run_times": {"this_property": ["r²SCAN single point with band energies (10 atoms, 256 k-points, bands at 50 k-points): 19 s on 4 vCPUs (AMD EPYC).", "r²SCAN single point with band energies, 6 runs (10 atoms, 256 k-points): from 12 s (bands at 126 k-points) to 24 s (bands at 720 k-points) on 16 vCPUs (AMD EPYC), summing to 1.8 min.", "BoltzTraP2, band interpolation and Boltzmann transport, 4 runs (10 atoms, 10 bands): from 8 s (126 irreducible k-points) to 13 s (720 irreducible k-points) on 4 vCPUs (AMD EPYC), summing to 41 s.", "Together these used 33 vCPU-minutes."]}}